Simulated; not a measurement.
{"formula": "MnC6H2O4N2·2H2O", "space_group": "P-1", "property": "magnetocrystalline anisotropy and orbital moments", "method": {"name": "r²SCAN with spin–orbit coupling, in the projected form, by second variation", "program": "dft", "known_error": "On insulators with first-row d³ or high-spin d⁵ ions in our tests, it missed the measured anisotropy by up to 0.35 meV per magnetic atom. On eight of those in the DFT code, second variation missed by up to 0.13 meV, which was half of that crystal's measured value, and gave the wrong sign for one with a tiny anisotropy. r²SCAN has no unique form for spins that can tilt. On 60 random magnets with small cells, in the DFT code but with older PAW data and coarser k-meshes, the spin–orbit part in its multicollinear form, which we trust less, differed from the projected form's by a median of 21%, and had the other sign for 6. In the projected form, second variation came within 10% of self-consistent runs for 56 of the 58 of those that had both."}, "notes": ["In the calculated order, spins are opposed in all of the Mn–Mn pairs at 4.89 Å and in none at 6.43 Å. The real crystal's pattern can be another.", "The anisotropy is for 0 K, and includes the dipolar energy.", "The remaining notes are on the crystal's structure and ground state.", "Without a U, the gap in r²SCAN+rVV10 of a compound with moments on an open d shell can be several times too narrow.", "r²SCAN+rVV10 can choose the wrong magnetic order, or give one to a crystal that really has none."], "values": {"anisotropy_constant_MJ_per_m3": 0.01, "anisotropy_energy_meV_per_magnetic_atom": 0.013, "easy_axis": "[0.01 1 −0.12]", "hard_axis": "[1 0.19 −0.17]", "direction_is_clear_of_the_known_error": false}, "structure": {"cell": {"a": 4.892, "b": 6.432, "c": 7.274, "alpha": 101.4, "beta": 102.89, "gamma": 111.92}, "sites": [["Mn", "1a", 0, 0, 0], ["C", "2i", 0.0946, 0.8747, 0.3823], ["C", "2i", 0.1034, 0.8559, 0.5707], ["C", "2i", 0.216, 0.7414, 0.2531], ["O", "2i", 0.194, 0.7683, 0.0827], ["O", "2i", 0.3339, 0.6225, 0.3245], ["O", "2i", 0.455, 0.2949, 0.1326], ["N", "2i", 0.01, 0.9823, 0.6878], ["H", "2i", 0.193, 0.7423, 0.6275], ["H", "2i", 0.4025, 0.6819, 0.9457], ["H", "2i", 0.4419, 0.4411, 0.1945]], "relaxed_in": "r²SCAN+rVV10", "starting_structure": "a measured one from the Crystallography Open Database"}, "ground_state": {"method": "r²SCAN+rVV10", "program": "dft", "energy_above_hull_meV_per_atom": 161, "magnetic_order": "antiferromagnetic"}, "notes_on_the_results": {"notes": ["Spin–orbit coupling is added to the collinear state by second variation. In r²SCAN the spin moments within atomic spheres are Mn ±4.21 μB. Without spin–orbit coupling, and on a rough k-mesh, the gap is about 0.7 eV.", "The easiest direction comes out as [0.01 1 −0.12]. Spins along [0.88 0.59 1] cost 0.0127 meV per magnetic atom more, and along [1 0.19 −0.17], the hardest, 0.0505. The barrier between the first two is K = 0.0103 MJ/m³. K is less than semilocal functionals usually miss by in an insulator, so which direction is easier isn't settled.", "In meV per magnetic atom, the energy along [0.88 0.59 1] less that along [0.01 1 −0.12] is made of +0.0095 from spin–orbit coupling in second variation and +0.0032 from the dipolar fields between the atoms (without a sample's shape). Half the change in each element's spin–orbit energy is Mn +0.0168, C −0.0001, O −0.0003, N −0.0064, H +0.0000. That splits what two elements cause together equally between them, and would add up to the first part if second order were exact.", "Orbital moments projected on orthogonalised (Löwdin) atomic orbitals are all under 0.002 μB.", "The dipolar part is summed over the spin density of the run without spin–orbit coupling. It leaves out each atom's field on itself, taking an atom to be all the points that lie nearest to it. With touching spheres as the atoms, it would be +0.0004 meV per magnetic atom, in place of +0.0032.", "In its projected form, r²SCAN sees the spin density only along the direction that is being tested, so a tilt of the spins away from that direction has no exchange field.", "The finest k-mesh has 480 points, with a smearing of 0.05 eV. The directions are compared by their free energies at that smearing. The PAW data and the cutoff, of 594 eV, are the defaults of the DFT code.", "The remaining notes are on the crystal's structure and ground state.", "Its volume ends 7% smaller than in the measured structure from which it began. The calculation leaves out thermal and zero-point expansion."]}, "run_times": {"this_property": ["r²SCAN single point (42 atoms, 60 k-points, spin-polarised): 39 s on 8 vCPUs (Intel Xeon).", "NumPy and SciPy, dipolar sum over the spin density: 27 s on 8 vCPUs (Intel Xeon).", "r²SCAN single point with force-theorem magnetic anisotropy, continued from the converged state (42 atoms, 60 k-points, 480-point k-mesh for the non-self-consistent bands, spin-polarised): 11 min on 8 vCPUs (Intel Xeon).", "Together these used 95 vCPU-minutes."]}}